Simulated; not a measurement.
{"formula": "Rb3Pa3HfSe8", "space_group": "R-3m", "property": "electric field gradients and quadrupole couplings", "method": {"name": "r²SCAN+rVV10", "program": "dft", "known_error": "In our tests on 74 crystals, none a known magnet or with a U, 83 quadrupole couplings lay typically 10% from the measured ones, but small ones can be far off, and in four salts with nearly degenerate d orbitals Fe's Mössbauer splittings were mostly 1.6 to 3 times too large."}, "notes": ["The gradients are for atoms at rest. Vzz is the tensor's principal value of largest size. A coupling is the size of eQVzz/h, for the isotope's tabulated quadrupole moment Q (Stone, IAEA, INDC(NDS)-0833, 2021). A site's number counts its element's sites in the structure's order.", "Spin–orbit coupling is left out, which can move the gradients at and beside Pa and Hf. In our tests it moved some heavy elements' by next to nothing, and Bi's in Bi₂Se₃ by over half.", "The gradients are those of the magnetic state, whose order, uneven filling of the orbitals or slight distortion can give a site a gradient or an asymmetry that the structure's symmetry forbids. Where it makes a site's atoms differ, the largest is given. An NQR line leaves out the hyperfine field of that order, which would split it.", "The remaining notes are on the crystal's structure and ground state.", "Few compounds of Pa have been made, so a missing competing phase is likelier than usual.", "A partly filled 5f shell has several states in r²SCAN, and a calculation can end in one that is up to 0.1 eV per atom above the lowest, with another gap and another ranking of the magnetic orders.", "r²SCAN puts the filled 5f levels of protactinium too high and the empty ones too low, so the real gap may be much wider than r²SCAN's.", "r²SCAN+rVV10 can choose the wrong magnetic order, or give one to a crystal that really has none."], "caution": "The crystal's structure or ground state is in some doubt; see the notes after the results.", "values": {"sites": {"Rb": {"Vzz_1e21_V_per_m2": -5.88, "asymmetry": 0.12, "Vzz_axis": "at 40° to its shortest bond (to Se)", "isotope": "87Rb", "quadrupole_coupling_size_MHz": 19.0, "highest_NQR_line_MHz": 9.52}, "Pa": {"Vzz_1e21_V_per_m2": null}, "Hf": {"Vzz_1e21_V_per_m2": -3.2, "asymmetry": 0.0, "isotope": "177Hf", "quadrupole_coupling_size_MHz": 260, "highest_NQR_line_MHz": 55.8}, "Se1": {"Vzz_1e21_V_per_m2": 0.197, "asymmetry": 0.0}, "Se2": {"Vzz_1e21_V_per_m2": 6.23, "asymmetry": 0.04}}}, "structure": {"cell": {"a": 8.13, "c": 24.719}, "sites": [["Rb", "9d", 0.5, 0, 0.5], ["Pa", "9e", 0.5, 0, 0], ["Hf", "3a", 0, 0, 0], ["Se", "6c", 0, 0, 0.2634], ["Se", "18h", 0.1564, 0.8436, 0.0647]], "relaxed_in": "r²SCAN+rVV10", "starting_structure": "a calculated one from the Alexandria database"}, "ground_state": {"method": "r²SCAN+rVV10", "program": "dft", "energy_above_hull_meV_per_atom": 51, "magnetic_order": "antiferromagnetic", "kind_of_order_is_decided_in_this_method": false}, "notes_on_the_results": {"notes": ["In 10²¹ V/m², Vzz comes out as −13.8 (asymmetry 0.73) at Pa. That isn't given as a value, since the f shell may be partly filled, and this calculation can't be relied on for which of its orbitals are filled.", "Among the atoms of Rb, Vzz lies along 3 different directions.", "The remaining notes are on the crystal's structure and ground state.", "The ground state's moments on protactinium are the spins alone, without the orbital moments that spin–orbit coupling brings. The real moments on protactinium, and their order, may be quite different, or they may vanish.", "The magnetic order is undecided, since the lowest states are too close to rank with confidence."]}, "run_times": {"this_property": ["r²SCAN+rVV10 single point with electric field gradients, 2 runs (30 atoms, spin-polarised): 2.4 min (50 k-points) and 3.8 min (196 k-points) on 16 vCPUs (Intel Xeon)."]}}